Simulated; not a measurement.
{"film": "amorphous InGaZnO₄ (cooled at 3 K/ps)", "defect": "one H in an oxygen vacancy", "method": "Plane-wave PAW DFT in VASP 6.6.1, with the potentials In_d, Ga_d_GW, Zn, O and H, at 450 eV, in a periodic amorphous cell of about 72 metal atoms, made self-consistent at the one k-point (¼, ¼, ¼). Each run begins with a rough one in PBEsol, which in a charged cell gives a BRMIX warning, as it starts from neutral atoms. Every run is a single point at a structure that r²SCAN relaxed in our DFT code, in a cell that a learned potential had quenched. A defect's structure is a minimum from a search about one site. It needn't be the lowest there, nor its charge the stable one. The cell has one defect for about 100 O, and a uniform background cancels any charge. Its O are matched to the perfect film's by the least movement, which also names any vacant site, and a distance from the defect is from the nearest of that site and its H. r²SCAN and LAK are meta-GGAs, and HSE06 is a screened hybrid. A quadrupole coupling, as NMR sees it, is C_Q = eQV_zz/h, where V_zz is the largest principal value in size of the electric field gradient at the nucleus, with the atoms at rest and no spin. η is that tensor's asymmetry, from 0 to 1, and near 1 the sign of C_Q means little. Q is 2.85783 for ²H, −25.58 for ¹⁷O, 772 for ¹¹⁵In, 107 for ⁷¹Ga and 122 for ⁶⁷Zn, in mb (Pyykkö, Mol. Phys. 116, 1328, 2018), the last good to 8%. The cores are frozen, so their polarisation is left out. The atoms described are any H, any hydroxyl's O, the nearest metal to any H on metal and, where electrons are trapped, the nearby metal or pair of metals whose spheres gain most s electrons in r²SCAN. Beside an H, those must also match the metals that hold the electrons in our DFT code. If that leaves no O or no metal, the most changed one is added, which is that within 4 Å whose 1s level the defect moves most, up or down. In, Ga and Zn count as bonded to O within 2.65, 2.35 and 2.5 Å, and to H within 2.45, 2.2 and 2.25, and H to O within 1.3.", "film's_making": "The film is modelled by 8 cubic, periodic and stoichiometric cells of 168 atoms, with no surface and no hydrogen of their own. A learned potential cooled each from a melt, at 3 K/ps from 1,900 to 700 K, at no pressure. r²SCAN relaxed the cells to zero pressure, though a cube keeps a shear stress of about 1 GPa, and aged them: it put a vacancy (neutral, and +2) or a proton at each O, or a hydride beside each metal atom, relaxed, undid that and relaxed again, and kept any form that was over 0.04 eV lower with no O–O or metal–metal bond. A wider search can still find lower ones. A sputtered or ALD film isn't made so, and its structure may differ.", "known_errors": "Against PySCF's r²SCAN with all electrons in 11 small molecules, the gradients at In, Ga and Zn were on average 10 to 12% too small with the usual potentials, and 2 to 4% with semicore ones, which free the next s and p shells. With either they were about 4% too small at O, and 3% too large at H. In four cells of amorphous InGaZnO₄, semicore potentials raised In's by 10%, Ga's by 9% and Zn's by 4%. No value here is corrected for that. In five defects' cells with the usual potentials, a cutoff of 600 eV or four k-points moved an element's in r²SCAN by under 1% on average. No larger cell was tried, and no second code has repeated a film.", "lab_check": "Against seven measured couplings of Zn, Ga and O in crystalline oxides and hydroxides, r²SCAN's median miss was 20%, which misses our bar of 15%, LAK's 20% and HSE06's 18%. r²SCAN's were 20 to 26% too small at three Ga, 43% at the one Zn, and up to 17% too large at three O. With semicore potentials, which we tried afterwards, its median miss was 18%. We found none at In or H, or in a film.", "series": "Quadrupole couplings: single H atoms in oxygen vacancies in amorphous InGaZnO₄ (cooled at 3 K/ps)", "cell": {"name": "cell 7, site 75", "atoms_with_no_defect": "In24 Ga24 Zn24 O96", "side_Å": 12.9, "film's_density_g/cm³": 5.88}, "charge": "+1", "hydrogen_is": "H on metal", "metals_about_the_vacant_site_in_the_perfect_film": "In3", "atoms_within_4_Å_of_the_defect_or_described_below,_by_their_numbers_in_this_cell,_xyz_in_Å": "the vacant site: 0.04 0.04 -0.11; H 167: 0.00 0.00 0.00; In 15: 0.91 0.68 1.66; In 8: -1.68 1.32 0.01; In 13: 0.18 -1.95 -1.04; O 84: 2.70 0.35 0.77; O 147: -0.58 2.33 1.54; O 99: -2.62 -0.21 -1.13; Zn 64: 2.62 0.40 -1.28; O 101: -2.33 -0.08 1.74; O 112: 0.14 -1.03 2.75; O 124: 1.77 2.16 -1.22; O 145: 2.10 -1.44 -1.64; O 149: -1.65 -2.59 -0.21; O 161: -1.30 2.44 -1.67; O 150: 1.24 -2.87 0.69; Ga 28: -2.93 -1.54 0.61; Ga 31: 0.40 3.09 -2.00; O 144: -0.75 -2.03 -2.98; Ga 42: -1.48 -0.35 3.41; Ga 33: -2.48 -1.44 -2.53; Ga 38: 0.86 -2.74 2.49", "nuclei": [{"nucleus": "²H of atom 167", "is": "an H on metal", "neighbours_(and_how_many_O_each_metal_has)": "In at 2.02 Å (4 O), In at 2.13 Å (5 O), In at 2.21 Å (5 O); nearest O at 2.83 and 2.85 Å", "C_Q_MHz": {"r²SCAN": -0.028, "LAK": -0.029, "HSE06": -0.029}, "η": {"r²SCAN": 0.46, "LAK": 0.45, "HSE06": 0.48}}, {"nucleus": "¹⁷O of atom 145", "is": "the most changed O within 4 Å", "neighbours_(and_how_many_O_each_metal_has)": "Zn at 1.94 Å (4 O), Zn at 1.97 Å (4 O), Zn at 2.04 Å (4 O), In at 2.08 Å (5 O)", "from_the_defect_Å": 2.96, "in_the_perfect_film": "Zn at 1.94 Å (4 O), Zn at 1.95 Å (4 O), Zn at 2.01 Å (4 O), In at 2.11 Å (6 O)", "moved_from_there_Å": 0.06, "in_the_perfect_film_in_r²SCAN": {"C_Q_MHz": -1.86, "η": 0.53}, "C_Q_MHz": {"r²SCAN": -2.43, "LAK": -2.32, "HSE06": 2.53}, "η": {"r²SCAN": 1.0, "LAK": 0.92, "HSE06": 0.99}}, {"nucleus": "¹¹⁵In of atom 15", "is": "the nearest metal to an H on metal", "neighbours": "O at 2.03, 2.11, 2.17 and 2.23 Å; H at 2.02 Å; nearest metal In at 3.14 Å", "from_the_defect_Å": 2.02, "in_the_perfect_film": "O at 2.04, 2.06, 2.13, 2.20 and 2.31 Å; nearest metal In at 3.14 Å", "moved_from_there_Å": 0.05, "in_the_perfect_film_in_r²SCAN": {"C_Q_MHz": 293, "η": 0.51}, "C_Q_MHz": {"r²SCAN": 201, "LAK": 199, "HSE06": 212}, "η": {"r²SCAN": 0.48, "LAK": 0.48, "HSE06": 0.51}}], "other_atoms_within_4_Å": {"columns": "the atom (and its neighbours), its distance from the defect in Å, C_Q in MHz in the perfect film in r²SCAN, the same here in r²SCAN, LAK and HSE06, and η here in r²SCAN", "rows": ["In 8 (5 O and 1 H, was 6 O) 2.13 -86 143 141 150 0.36", "In 13 (5 O and 1 H, was 6 O) 2.19 188 -206 -207 -223 0.35", "O 84 (InGaZn) 2.82 4.76 5.30 4.92 5.52 0.58", "O 147 (In3Zn) 2.85 -2.79 -3.00 -2.87 -3.18 0.33", "O 99 (InGa2Zn) 2.86 3.14 3.10 2.94 3.21 0.94", "Zn 64 (4 O) 2.86 -18.8 21.1 21.5 21.6 0.55", "O 101 (In2Ga2) 2.91 -3.96 -3.59 -3.48 -3.67 0.20", "O 112 (InGa2) 2.94 5.74 6.02 5.66 6.24 0.42", "O 124 (GaZn2) 2.95 5.23 4.81 4.43 4.99 0.28", "O 149 (InGaZn) 3.07 4.27 4.66 4.40 4.80 0.46", "O 161 (InGaZn) 3.16 3.73 4.11 3.78 4.30 0.47", "O 150 (InGa2Zn) 3.20 2.06 1.61 1.47 -1.72 0.97", "Ga 28 (5 O) 3.36 -22.9 -21.2 -21.4 -22.1 0.82", "Ga 31 (4 O) 3.60 13.3 11.7 11.7 12.1 0.66", "O 144 (In2GaZn) 3.62 -2.41 -2.31 -2.24 -2.41 0.52", "Ga 42 (4 O) 3.74 23.9 24.7 24.7 25.4 0.19", "Ga 33 (4 O) 3.80 -17.7 -19.8 -19.7 -20.7 0.48", "Ga 38 (4 O) 3.81 -16.4 -18.1 -18.1 -18.7 0.71"]}, "run_times": ["r²SCAN ground state, with core levels and field gradients, in VASP, 2 runs (168 atoms): 724 to 1,044 s each on 16 vCPUs (Intel Xeon).", "LAK ground state, with core levels and field gradients, in VASP (168 atoms): 768 s on 16 vCPUs (Intel Xeon).", "HSE06 ground state, with core levels and field gradients, in VASP (168 atoms): 3,614 s on 16 vCPUs (AMD EPYC)."]}